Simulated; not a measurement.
{"formula": "Pt2Si3", "space_group": "P6_3/mmc", "property": "Seebeck coefficient against doping and temperature", "of": {"carriers": "electrons"}, "method": {"name": "Boltzmann equation at a constant relaxation time, on HSE06's bands with spin–orbit coupling, as our own script fitted them to its levels and r²SCAN's", "program": "The DFT code and BoltzTraP2 26.3.1", "known_error": "In our tests on five undoped semimetals at 300 K, it had the wrong sign in two, and missed the measured coefficients by 8 to 79 μV/K, while it gave another, Fe₂VAl, a false gap of about 1 eV. In later tests with the DFT code on ScAs and WSi₂, whose bands overlap by over 1 eV, it had the right signs, and missed their small coefficients by up to 7 μV/K. Our only test on a doped crystal whose bands overlap by over 0.1 eV in r²SCAN was Cu₃SbSe₄, which is really a semiconductor, and there it missed measured coefficients by up to 370 μV/K."}, "notes": ["Each mass is that of one parabolic band with as many electrons and the same conductivity or Seebeck coefficient. Those are of the electrons alone, and count the undoped crystal's own among them. The Seebeck mass is null where no such band was found.", "The values without an axis are for grains of all orientations side by side.", "While one sign of carrier conducts, the coefficient depends on how the relaxation time changes with energy, and not on its length. The second set of values has scattering in proportion to the density of states, which in doped crystals missed measurements by more, nearly always falling short, and sometimes had the wrong sign. Among undoped semimetals it had the measured sign in CoSi, NbP, NbAs, TaAs and ScAs, but on r²SCAN's bands not in Fe₂VAl.", "Doping only moves the Fermi level in the static crystal's bands, which is crude at 10²¹ per cm³. Phonon drag and polarons are left out, and whether the crystal can be so doped or so heated isn't calculated."], "caution": "Some of these results are doubtful; see the notes after them.", "structure": {"cell": {"a": 3.91, "c": 12.011}, "sites": [["Pt", "4f", "1/3", "2/3", 0.1369], ["Si", "2b", 0, 0, 0.25], ["Si", "4f", "1/3", "2/3", 0.5648]], "relaxed_in": "r²SCAN", "starting_structure": "a calculated one from the Materials Project"}, "values": {"seebeck_coefficient_microvolt_per_K": null}, "ground_state": {"method": "r²SCAN", "program": "dft", "energy_above_hull_meV_per_atom": 17, "magnetic_order": "none"}, "notes_on_the_results": {"notes": ["The fit to HSE06's levels misses by more than our check allows. The interpolation puts a band edge 66 meV beyond every calculated level, which is more than our check allows. So the figures are only a guide, and aren't counted as this crystal's values.", "The bands are r²SCAN's, corrected by a fit to HSE06's own levels at 64 k-points. Near the edges the fit misses a point that is left out of it by about 40 meV, on average.", "The bands have an overlap of 3.66 eV, against an overlap of 3.20 eV in r²SCAN with spin–orbit coupling. A narrow gap or an overlap can change much with the method, and these results with it.", "Within 0.3 eV of their bottom, the conduction bands have minima at K (2 valleys) and at K (2 valleys, 0.28 eV higher). Valleys with a barrier of under 15 meV between them count as one.", "BoltzTraP2 interpolated the bands from 670 k-points that symmetry leaves distinct, and misses further points in and around the overlap by about 10 meV.", "If the real crystal has a gap, even HSE06 may leave it too narrow or closed, since the structure was relaxed without one, which can move the bonds that set it.", "The undoped crystal's own electrons and holes change the coefficient by 10 μV/K or more up to 10²¹ per cm³ at 300 K, up to 10²¹ at 600 K and up to 10²¹ at 900 K, and the second set's often at heavier doping and lower temperature too. Those values, of which some even have their sign reversed, hang on the overlap, and on giving electrons and holes the same relaxation time.", "The undoped values hang on the overlap, and the coefficient above all on the assumption that electrons and holes have the same relaxation time. At 300 and 600 K the two sets disagree even in its sign, so the bands alone don't settle it.", "No doping that was calculated gives the coefficient the carriers' own sign, so they have no power factor."]}, "run_times": {"this_property": ["r²SCAN+SOC single point with band energies, 10 runs (10 atoms, 484 k-points): from 11 s (bands at 28 k-points) to 27 s (bands at 123 k-points) on 16 vCPUs (AMD EPYC), summing to 3.1 min.", "Gaussian-process model of a hybrid's correction to the bands, 5 runs: 1 to 2 s each on 4 vCPUs (Intel Xeon), summing to 8 s.", "HSE06+SOC single point with band energies, 4 runs (10 atoms, 50 k-points, light settings): from 4.4 min (bands at 12 k-points) to 7.1 min (bands at 18 k-points) on 16 vCPUs (AMD EPYC), summing to 22 min.", "BoltzTraP2, band interpolation and Boltzmann transport (10 atoms, 15 bands, 670 irreducible k-points): 24 s on 4 vCPUs (Intel Xeon).", "BoltzTraP2, band interpolation and search for valleys (10 atoms, 15 bands, 670 irreducible k-points): 17 s on 4 vCPUs (Intel Xeon).", "Together these used 6.6 vCPU-hours."]}}